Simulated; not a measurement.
{"material": "amorphous SiO₂/largely crystalline HfO₂ with an oxide layer of 75% Zr and 25% Lu", "family": "dipole layers between amorphous silica and largely crystalline hafnia", "design": {"dopant": "Zr", "codopant": "Lu", "share": 25}, "added_cations_1e14_per_cm2": {"Lu": 1.81, "Zr": 5.44}, "method": "Learned potentials made this structure. NEP89 quenched the two films, and PET-MAD relaxed them, and then, with every mass set to 25 u, melted the middle of the stack at 5000 K, held it at 3200 K for 4.5 ps, cooled it to 1400 K in 9 ps and then to 100 K, and relaxed it. r²SCAN at 500 eV (PAW, Γ point, dipole correction) then relaxed it for up to 12 steps, towards 0.12 eV/Å. Atoms tagged 0 stayed where the potentials put them, and those tagged 2 moved as one body. The undoped stacks' and crystalline oxides' values were calculated beforehand in the DFT code, with the same PAW files. A threshold shift is the vacuum step of a blank, which is the same stack with a layer of HfO₂, less this stack's.", "check_against_measurements": "This method missed its check: for six elements, differences between mean shifts were 0.32 V off, where 0.25 was allowed and predicting no change gives 0.44. That supports a large change's direction, and not its size. The other quantities are unchecked. No measured shift was compared for Lu. No measured shift was compared for Zr.", "limits": "There is no silicon channel, gate metal or fixed charge, and the layer was put at the interface by hand. The potentials have no explicit long-range electrostatics. PET-MAD's energies favour large dipoles more than r²SCAN's do, so it probably exaggerates differences between layers. The slab's free faces can set its gap. The melt's height is fixed by an assumed volume for each oxide, which the added thickness mostly repeats.", "note": "This is one small glass. Its step scatters from glass to glass by 0.6 to 1.2 V, depending on the layer, so only the mean of many is a prediction. A state's shares are as the DFT code divides it among the atoms, and another division would give other shares.", "zero_of_the_shifts": "The blank only adds HfO₂ to HfO₂, which should shift nothing, yet its vacuum step lies 0.26 ± 0.05 V from that of the stack with no layer, for an unknown cause. So the zero of these shifts is unsure by about that much, and those from the blank were mostly more negative than the measured ones. This layer's mean shift is negative from the blank and positive from the stack with no layer, so the calculation doesn't show which way it moves a threshold.", "threshold_shift_of_all_cells_V": {"mean": -0.093, "standard_error": 0.061, "cells": 127, "mean_from_the_stack_with_no_layer": 0.165}, "r2SCAN": {"vacuum_step_hafnia_less_silica_eV": -1.333, "slab_gap_eV": 4.355, "highest_filled_state_shares": {"O": 0.95, "Si": 0.0, "Hf": 0.04, "Zr": 0.0, "Lu": 0.0}, "lowest_empty_state_shares": {"O": 0.39, "Si": 0.0, "Hf": 0.5, "Zr": 0.1, "Lu": 0.0}, "threshold_shift_V": -0.312, "largest_force_left_eV_per_angstrom": 0.142, "dopants": {"Lu": {"effective_coordination_number": 5.91, "oxygen_bond_angstrom": 2.261, "share_of_its_oxygens_on_Si": 0.08, "share_of_its_oxygens_on_Hf": 0.77}, "Zr": {"effective_coordination_number": 5.37, "oxygen_bond_angstrom": 2.084, "share_of_its_oxygens_on_Si": 0.14, "share_of_its_oxygens_on_Hf": 0.79}}, "Si_O_Si_bridges": 46, "oxygens_on_one_Si": 4, "O_O_bonds": 0}, "structure_from_the_learned_potentials": {"cell_angstrom": [10.5, 10.5, 29.0], "elements": "O Si Si O O Si Si O O Si O O Si O O O O O Si O O O O O O O O O Si O O Si O O O Si Si O O O Si O O O Si O O Si O O Si Si Si O Si O O O O Si O O Si Si Si O Si Si O O O O O O Hf O Hf Hf O O O O Hf Hf O Hf O O O O O O Hf Hf O O Hf Hf O O Hf O O Hf Hf O O O O Hf Hf O O Hf O O Hf O O O O O Hf O O Hf O Hf O Hf O O O O Hf O O O Hf O O O O Hf O O O O O O Zr O O Lu Zr O Zr Zr O Zr Lu O O O O Zr O", "tags": "01110100000101101000111101010101000000001111011110100011100101011101100111221122212122111222121122112212222111121121112212121211122222121122112111111111111111111111111", "positions_angstrom": [[0.079, 10.281, 7.681], [6.592, 2.634, 12.011], [7.228, 5.917, 10.936], [1.122, 3.617, 9.818], [1.404, 2.57, 7.477], [7.192, 3.48, 9.158], [5.028, 10.358, 7.045], [2.867, 2.865, 5.367], [10.083, 4.404, 7.7], [9.795, 4.608, 6.089], [2.537, 8.238, 8.449], [8.677, 2.992, 9.662], [1.362, 2.436, 5.855], [8.99, 9.026, 11.873], [4.033, 0.147, 10.983], [9.0, 10.304, 5.522], [7.52, 7.381, 10.376], [5.268, 10.115, 8.624], [1.043, 3.939, 8.277], [8.203, 4.44, 5.738], [8.556, 9.257, 9.219], [5.705, 6.003, 11.548], [8.263, 5.653, 12.149], [0.542, 8.818, 10.122], [4.459, 1.349, 6.741], [3.083, 0.876, 13.506], [0.972, 0.906, 5.465], [4.635, 8.12, 10.282], [0.024, 10.211, 6.043], [1.404, 4.757, 12.158], [4.045, 9.175, 6.512], [3.756, 1.329, 12.084], [6.815, 3.069, 7.521], [0.403, 8.743, 5.522], [2.076, 5.134, 7.882], [9.358, 0.05, 8.733], [3.682, 5.298, 8.104], [0.218, 3.483, 5.328], [10.279, 6.094, 5.639], [7.656, 1.917, 5.402], [4.394, 6.608, 10.827], [0.611, 7.373, 12.349], [3.129, 1.295, 17.59], [2.676, 2.441, 11.549], [0.621, 7.326, 6.262], [4.012, 5.528, 9.667], [5.221, 1.891, 12.51], [5.085, 9.679, 10.188], [6.554, 9.764, 10.931], [2.228, 7.192, 6.051], [0.135, 8.801, 11.694], [4.264, 2.882, 6.213], [7.805, 0.562, 6.267], [8.265, 0.832, 7.812], [9.211, 2.054, 10.881], [6.219, 2.931, 10.388], [7.216, 5.072, 9.518], [6.435, 10.212, 6.263], [4.238, 3.925, 7.47], [1.603, 6.289, 11.649], [4.31, 6.599, 7.35], [1.293, 6.407, 10.056], [3.308, 7.849, 7.06], [1.332, 3.327, 11.372], [1.144, 7.719, 9.105], [9.839, 0.804, 10.069], [7.058, 3.302, 5.95], [7.895, 8.888, 10.63], [3.16, 6.679, 11.882], [5.545, 3.432, 5.333], [0.199, 7.421, 7.847], [7.946, 1.685, 11.831], [9.627, 7.544, 19.963], [6.41, 5.584, 15.33], [4.154, 3.608, 22.146], [0.272, 3.611, 23.62], [6.772, 7.217, 16.739], [1.617, 10.285, 17.513], [5.57, 5.363, 21.663], [3.04, 5.358, 21.858], [2.714, 0.107, 23.668], [9.323, 0.073, 20.008], [6.818, 1.857, 23.246], [1.061, 4.812, 19.397], [8.291, 5.359, 21.858], [6.819, 8.857, 23.246], [5.263, 5.846, 17.67], [0.049, 8.965, 18.034], [7.224, 4.701, 19.38], [7.963, 7.107, 23.67], [5.523, 3.611, 23.618], [5.567, 1.861, 21.661], [3.174, 6.845, 17.662], [1.569, 8.856, 23.248], [0.946, 2.388, 15.157], [9.692, 3.726, 19.909], [1.569, 5.357, 23.248], [4.156, 7.108, 22.147], [0.181, 1.23, 17.462], [4.229, 0.091, 20.026], [1.569, 1.857, 23.246], [0.273, 0.111, 23.619], [6.679, 10.323, 18.744], [9.406, 3.608, 22.146], [9.405, 7.11, 22.146], [0.272, 7.113, 23.622], [0.318, 1.862, 21.662], [6.891, 7.735, 18.963], [1.5, 0.332, 19.568], [4.938, 4.539, 16.131], [5.16, 8.889, 19.194], [3.041, 8.857, 21.858], [1.763, 6.708, 19.534], [9.549, 2.096, 15.915], [7.964, 0.107, 23.669], [10.362, 9.104, 15.02], [8.585, 4.314, 18.021], [4.257, 3.491, 20.018], [2.714, 7.105, 23.671], [3.04, 1.86, 21.857], [9.54, 0.945, 14.194], [8.29, 8.859, 21.858], [3.222, 1.76, 19.521], [2.715, 3.607, 23.672], [1.314, 6.865, 16.704], [9.404, 0.109, 22.145], [1.581, 2.905, 19.626], [6.672, 1.331, 17.398], [2.725, 8.796, 18.427], [4.154, 0.109, 22.145], [5.522, 0.112, 23.619], [0.32, 5.363, 21.664], [8.291, 1.859, 21.856], [5.522, 7.111, 23.622], [1.001, 8.481, 19.768], [0.319, 8.861, 21.662], [7.983, 0.778, 16.044], [10.107, 5.705, 14.868], [6.819, 5.357, 23.248], [5.569, 8.861, 21.663], [4.411, 7.043, 19.893], [5.397, 0.714, 15.947], [7.965, 3.607, 23.67], [10.291, 1.755, 19.412], [8.514, 3.793, 15.85], [8.502, 6.234, 17.27], [0.904, 10.012, 12.374], [3.52, 3.334, 15.375], [5.749, 3.139, 17.393], [0.112, 4.453, 17.649], [3.653, 1.358, 15.517], [4.991, 8.278, 17.264], [2.241, 10.297, 15.628], [1.598, 4.672, 15.947], [8.479, 8.968, 18.909], [6.967, 3.692, 13.169], [5.392, 5.122, 19.564], [8.121, 5.274, 14.157], [3.469, 5.914, 15.829], [9.979, 7.335, 16.064], [8.374, 9.673, 14.713], [2.664, 4.857, 18.043], [8.5, 2.261, 18.075], [8.186, 8.768, 16.85], [7.97, 7.416, 14.808], [0.947, 0.377, 14.122], [10.442, 2.598, 11.82]]}, "structure_after_r2SCAN": {"cell_angstrom": [10.5, 10.5, 29.0], "elements": "O Si Si O O Si Si O O Si O O Si O O O O O Si O O O O O O O O O Si O O Si O O O Si Si O O O Si O O O Si O O Si O O Si Si Si O Si O O O O Si O O Si Si Si O Si Si O O O O O O Hf O Hf Hf O O O O Hf Hf O Hf O O O O O O Hf Hf O O Hf Hf O O Hf O O Hf Hf O O O O Hf Hf O O Hf O O Hf O O O O O Hf O O Hf O Hf O Hf O O O O Hf O O O Hf O O O O Hf O O O O O O Zr O O Lu Zr O Zr Zr O Zr Lu O O O O Zr O", "tags": "01110100000101101000111101010101000000001111011110100011100101011101100111221122212122111222121122112212222111121121112212121211122222121122112111111111111111111111111", "positions_angstrom": [[0.079, 10.281, 7.681], [6.479, 2.504, 11.871], [7.217, 5.824, 10.808], [1.056, 3.622, 9.813], [1.404, 2.57, 7.477], [7.163, 3.453, 9.11], [5.028, 10.358, 7.045], [2.867, 2.865, 5.367], [10.083, 4.404, 7.7], [9.795, 4.608, 6.089], [2.537, 8.238, 8.449], [8.651, 3.024, 9.651], [1.362, 2.436, 5.855], [8.944, 8.923, 11.868], [3.907, 0.008, 10.857], [9.0, 10.304, 5.522], [7.598, 7.295, 10.324], [5.268, 10.115, 8.624], [1.043, 3.939, 8.277], [8.203, 4.44, 5.738], [8.504, 9.29, 9.225], [5.738, 5.986, 11.508], [8.264, 5.304, 11.903], [0.426, 8.722, 10.063], [4.459, 1.349, 6.741], [3.009, 0.727, 13.332], [0.972, 0.906, 5.465], [4.62, 8.03, 10.198], [0.024, 10.211, 6.043], [1.45, 4.697, 12.152], [4.045, 9.175, 6.512], [3.668, 1.2, 11.945], [6.815, 3.069, 7.521], [0.403, 8.743, 5.522], [2.076, 5.134, 7.882], [9.358, 0.05, 8.733], [3.682, 5.298, 8.104], [0.218, 3.483, 5.328], [10.279, 6.094, 5.639], [7.656, 1.917, 5.402], [4.396, 6.551, 10.816], [0.582, 7.284, 12.316], [2.745, 0.825, 17.207], [2.635, 2.363, 11.424], [0.621, 7.326, 6.262], [4.001, 5.466, 9.672], [5.163, 1.672, 12.331], [5.04, 9.59, 10.144], [6.49, 9.643, 10.941], [2.228, 7.192, 6.051], [0.091, 8.694, 11.641], [4.264, 2.882, 6.213], [7.805, 0.562, 6.267], [8.265, 0.832, 7.812], [9.182, 2.062, 10.848], [6.156, 2.857, 10.272], [7.097, 5.05, 9.37], [6.435, 10.212, 6.263], [4.238, 3.925, 7.47], [1.633, 6.233, 11.643], [4.31, 6.599, 7.35], [1.363, 6.376, 10.047], [3.308, 7.849, 7.06], [1.308, 3.284, 11.346], [1.157, 7.675, 9.093], [9.848, 0.825, 10.046], [7.058, 3.302, 5.95], [7.854, 8.821, 10.603], [3.186, 6.635, 11.902], [5.545, 3.432, 5.333], [0.199, 7.421, 7.847], [7.894, 1.654, 11.742], [9.273, 6.967, 19.564], [6.15, 5.468, 14.869], [3.78, 3.039, 21.7], [-0.102, 3.042, 23.174], [6.443, 6.832, 16.409], [1.178, 9.692, 16.94], [5.196, 4.794, 21.217], [2.666, 4.789, 21.412], [2.34, -0.462, 23.223], [8.971, -0.45, 19.57], [6.444, 1.288, 22.8], [0.774, 4.336, 19.039], [7.917, 4.79, 21.412], [6.445, 8.288, 22.8], [5.045, 5.235, 17.186], [-0.353, 8.372, 17.649], [6.728, 3.977, 18.877], [7.589, 6.538, 23.224], [5.149, 3.042, 23.172], [5.193, 1.292, 21.215], [2.912, 6.383, 17.279], [1.195, 8.287, 22.802], [0.588, 2.258, 14.842], [9.325, 3.218, 19.494], [1.195, 4.788, 22.803], [3.782, 6.54, 21.701], [-0.141, 0.746, 16.987], [3.832, -0.472, 19.613], [1.195, 1.288, 22.8], [-0.101, -0.458, 23.174], [6.348, 9.797, 18.411], [9.032, 3.039, 21.7], [9.031, 6.541, 21.7], [-0.102, 6.544, 23.176], [-0.056, 1.293, 21.217], [6.533, 7.2, 18.599], [1.087, -0.219, 19.067], [4.718, 4.171, 15.48], [4.832, 8.395, 18.835], [2.667, 8.288, 21.412], [1.437, 6.232, 19.232], [9.202, 1.768, 15.571], [7.59, -0.462, 23.223], [10.285, 8.882, 15.086], [8.289, 3.916, 17.69], [3.882, 2.889, 19.574], [2.34, 6.536, 23.225], [2.666, 1.291, 21.411], [9.415, 0.594, 13.886], [7.916, 8.29, 21.412], [2.788, 1.182, 19.112], [2.341, 3.038, 23.226], [1.092, 6.445, 16.364], [9.03, -0.46, 21.699], [1.198, 2.386, 19.198], [6.387, 0.747, 16.976], [2.349, 8.322, 17.968], [3.78, -0.46, 21.699], [5.148, -0.456, 23.173], [-0.054, 4.794, 21.218], [7.917, 1.29, 21.41], [5.148, 6.542, 23.176], [0.679, 7.992, 19.345], [-0.055, 8.292, 21.216], [7.632, 0.46, 15.502], [9.948, 5.275, 14.625], [6.445, 4.788, 22.802], [5.195, 8.292, 21.217], [4.05, 6.505, 19.426], [5.138, -0.17, 15.731], [7.591, 3.038, 23.225], [9.936, 1.239, 18.954], [8.14, 3.472, 15.574], [8.2, 5.849, 16.942], [0.899, 9.918, 12.207], [3.239, 2.982, 14.856], [5.204, 2.356, 16.504], [-0.167, 4.07, 17.298], [3.657, 1.035, 15.383], [4.639, 7.729, 16.922], [2.125, 10.019, 15.237], [1.324, 4.271, 15.53], [8.131, 8.418, 18.568], [6.676, 3.555, 13.062], [4.927, 4.559, 19.097], [7.989, 5.018, 13.919], [3.223, 5.492, 15.416], [9.74, 6.954, 15.834], [8.314, 9.3, 14.374], [2.452, 4.426, 17.77], [8.204, 1.812, 17.617], [7.792, 8.411, 16.506], [8.033, 7.083, 14.413], [0.901, 0.376, 13.895], [10.411, 2.576, 11.817]]}, "run_times": ["melt and quench of 2 cells with the learned potential PET-MAD, 64 runs (167 atoms): 2,313 to 8,141 s each on 4 vCPUs (AMD EPYC, Intel Xeon).", "r²SCAN relaxation, 128 runs (167 atoms): 123 to 738 s each on 16 vCPUs (AMD EPYC, Intel Xeon).", "HSE06 single point, 4 runs (167 atoms): 659 to 696 s each on 16 vCPUs (AMD EPYC)."]}